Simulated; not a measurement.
{"formula": "Cu2Cr3TaS8", "space_group": "R-3m", "property": "phonon spectrum", "method": {"name": "harmonic phonons by finite displacements in r²SCAN", "program": "Our DFT code for the forces and phonopy 4.13 for the interpolation, with our own scripts for the force constants and sums", "known_error": "In our tests of r²SCAN, 11 of 136 crystals with a measured structure had an imaginary mode, and in 7 crystals whose lowest mode was at 20i to 73i cm⁻¹, VASP's lay within 9 cm⁻¹ of it."}, "notes": ["The force constants are from frozen waves at 4 distinct wavevectors, on a superlattice that is at least 13 Å across.", "The electrons are smeared by 0.15 eV, which weakens any anomaly that comes from the Fermi surface.", "The zone's boundary is listed only where a wave doubles the cell.", "The k-points can move a metal's low modes far: in our tests a denser mesh raised one by half in one metal, and made a large imaginary one real in another.", "The dispersion's lines are in the reciprocal axes of the conventional cell, and run from Γ up to the wave that doubles the primitive cell. A point with * is interpolated, which is least sure for the lowest branches, and can make a real mode imaginary.", "A negative frequency is an imaginary one.", "Wavevectors q are in the reciprocal axes of the conventional cell.", "The values leave out spin–orbit coupling.", "The remaining notes are on the crystal's structure and ground state.", "r²SCAN can choose the wrong magnetic order, or give one to a crystal that really has none."], "caution": "Some of these results are doubtful; see the notes after them.", "values": {"has_imaginary_modes": true, "most_imaginary_frequency_cm-1": -40, "most_imaginary_at": "q = (1/2, 0, 1/2)", "highest_frequency_cm-1": 412, "optical_frequencies_at_gamma_cm-1": [11, 47, 47, 106, 106, 125, 125, 129, 131, 157, 157, 168, 214, 214, 226, 248, 248, 253, 253, 253, 263, 263, 284, 287, 292, 292, 298, 298, 304, 312, 312, 346, 346, 363, 364, 364, 380, 392, 412], "frequencies_at_zone_boundary_cm-1": {"q = (1/2, 0, 1/2)": [-40, 43, 65, 81, 81, 100, 101, 108, 125, 129, 154, 158, 170, 172, 178, 179, 181, 231, 244, 256, 257, 261, 262, 266, 266, 267, 282, 286, 292, 300, 309, 313, 316, 330, 346, 361, 362, 366, 367, 369, 395, 397], "q = (0, 1/2, 1)": [38, 52, 75, 89, 111, 112, 119, 123, 125, 128, 138, 169, 169, 170, 172, 176, 188, 233, 242, 252, 258, 266, 266, 266, 267, 279, 282, 288, 288, 292, 312, 314, 316, 330, 345, 352, 353, 369, 373, 374, 383, 396], "q = (0, 0, 3/2)": [53, 53, 81, 81, 81, 123, 123, 126, 126, 138, 139, 139, 174, 174, 174, 215, 215, 239, 240, 240, 264, 266, 266, 268, 268, 270, 282, 282, 286, 303, 303, 309, 309, 323, 323, 331, 356, 371, 371, 386, 392, 406]}, "dispersion_cm-1": {"(ζ, 0, 0)": {"ζ = 0": [0, 0, 0, 11, 47, 47, 106, 106, 125, 125, 129, 131, 157, 157, 168, 214, 214, 226, 248, 248, 253, 253, 253, 263, 263, 284, 287, 292, 292, 298, 298, 304, 312, 312, 346, 346, 363, 364, 364, 380, 392, 412], "ζ = 3/8*": [-33, 41, 63, 73, 82, 104, 104, 115, 119, 126, 137, 152, 163, 167, 170, 187, 198, 233, 243, 253, 255, 258, 264, 264, 265, 275, 280, 286, 291, 299, 311, 313, 317, 323, 350, 356, 359, 364, 369, 376, 386, 404], "ζ = 3/4*": [47, 51, 66, 82, 93, 110, 115, 124, 127, 132, 137, 145, 165, 167, 178, 199, 207, 240, 241, 245, 250, 260, 264, 268, 271, 273, 284, 284, 293, 301, 303, 309, 317, 326, 334, 341, 360, 367, 370, 381, 389, 404], "ζ = 3/2": [38, 52, 75, 89, 111, 112, 119, 123, 125, 128, 138, 169, 169, 170, 172, 176, 188, 233, 242, 252, 258, 266, 266, 266, 267, 279, 282, 288, 288, 292, 312, 314, 316, 330, 345, 352, 353, 369, 373, 374, 383, 396]}, "(ζ, ζ, 0)": {"ζ = 0": [0, 0, 0, 11, 47, 47, 106, 106, 125, 125, 129, 131, 157, 157, 168, 214, 214, 226, 248, 248, 253, 253, 253, 263, 263, 284, 287, 292, 292, 298, 298, 304, 312, 312, 346, 346, 363, 364, 364, 380, 392, 412], "ζ = 5/24*": [-36, 48, 58, 67, 87, 101, 106, 115, 122, 126, 127, 155, 157, 168, 170, 186, 208, 225, 246, 251, 255, 261, 261, 265, 265, 274, 281, 286, 291, 299, 310, 315, 318, 319, 351, 354, 358, 364, 371, 378, 384, 405], "ζ = 1/3*": [-16, 66, 67, 86, 92, 114, 117, 117, 125, 130, 151, 154, 161, 171, 175, 179, 205, 207, 252, 252, 258, 259, 261, 264, 273, 276, 281, 286, 290, 298, 311, 316, 320, 327, 349, 353, 360, 365, 368, 376, 389, 393], "ζ = 1/2": [38, 52, 75, 89, 111, 112, 119, 123, 125, 128, 138, 169, 169, 170, 172, 176, 188, 233, 242, 252, 258, 266, 266, 266, 267, 279, 282, 288, 288, 292, 312, 314, 316, 330, 345, 352, 353, 369, 373, 374, 383, 396]}, "(0, 0, ζ)": {"ζ = 0": [0, 0, 0, 11, 47, 47, 106, 106, 125, 125, 129, 131, 157, 157, 168, 214, 214, 226, 248, 248, 253, 253, 253, 263, 263, 284, 287, 292, 292, 298, 298, 304, 312, 312, 346, 346, 363, 364, 364, 380, 392, 412], "ζ = 3/4*": [37, 37, 58, 70, 70, 89, 118, 118, 129, 130, 130, 131, 164, 164, 178, 215, 215, 231, 243, 243, 254, 254, 261, 271, 271, 277, 280, 286, 286, 302, 302, 311, 311, 317, 335, 335, 361, 368, 368, 384, 391, 410], "ζ = 3/2": [53, 53, 81, 81, 81, 123, 123, 126, 126, 138, 139, 139, 174, 174, 174, 215, 215, 239, 240, 240, 264, 266, 266, 268, 268, 270, 282, 282, 286, 303, 303, 309, 309, 323, 323, 331, 356, 371, 371, 386, 392, 406]}}, "density_of_states": {"bin_width_cm-1": 25, "percent_of_modes": [0, 2, 5, 4, 8, 7, 8, 4, 2, 5, 14, 10, 8, 5, 9, 5, 1], "percent_imaginary": 0.9}, "mean_frequency_cm-1": null, "zero_point_energy_meV_per_atom": null, "vibrational_entropy_J_per_K_mol_atoms": null, "isochoric_heat_capacity_J_per_K_mol_atoms": null}, "structure": {"cell": {"a": 7.084, "c": 16.985}, "sites": [["Cu", "6c", 0, 0, 0.3729], ["Cr", "9d", 0.5, 0, 0.5], ["Ta", "3a", 0, 0, 0], ["S", "6c", 0, 0, 0.2408], ["S", "18h", 0.1599, 0.8401, 0.0862]], "relaxed_in": "r²SCAN", "starting_structure": "a calculated one from the Materials Project"}, "ground_state": {"method": "r²SCAN", "program": "our DFT code", "energy_above_hull_meV_per_atom": 0, "magnetic_order": "antiferromagnetic"}, "notes_on_the_results": {"notes": ["The imaginary modes weren't calculated again with more k-points, although too few can make one where the bands are steep.", "There are imaginary modes at 1 of the 4 wavevectors that were calculated. The lowest calculated mode is 40i cm⁻¹ at q = (1/2, 0, 1/2). It has 75% of its kinetic energy on Ta, 13% on Cu and 11% on S. Ta moves furthest. So in r²SCAN the crystal would distort at 0 K, but that functional can invent such a mode in a magnetic metal. In our test it gave a stable ferromagnet (hcp Co) a mode of about 250i cm⁻¹ in two codes, where PBEsol has a real one at 266 cm⁻¹.", "The sums over the modes don't count as values, since they need every mode to be real. With every imaginary mode, which is 0.9% of all, taken as a real one of the same size, the sums over the zone give a mean frequency of 233 cm⁻¹, a zero-point energy of 43.3 meV per atom, and at 298 K an entropy of 27.1 and a heat capacity of 22.1 J/(K·mol of atoms).", "It's calculated as a metal, without LO–TO splitting, so if the real crystal has a gap, the top of each band of modes may be too low.", "The forces are those of its calculated antiferromagnetic order at 0 K.", "The remaining notes are on the crystal's structure and ground state.", "Calculated moments can open a gap as narrow as this crystal's in one that is really a metal, as r²SCAN's do in TaSe₂, though a real gap may also be wider."]}, "run_times": {"this_property": ["Our DFT code, r²SCAN single point, 48 runs (spin-polarised): from 29 s (28 atoms, 108 k-points) to 3.9 min (56 atoms, 54 k-points) on 16 vCPUs (AMD EPYC), summing to 1.9 h.", "phonopy, phonon spectrum and thermal properties from given force constants (14 atoms): 2 s on 4 vCPUs (AMD EPYC).", "phonopy, phonon density of states from given force constants (14 atoms): 2 s on 4 vCPUs (AMD EPYC).", "phonopy, phonon dispersion from given force constants (14 atoms): 2 s on 4 vCPUs (AMD EPYC).", "Together these used 31 vCPU-hours."]}}